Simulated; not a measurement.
{"formula": "InSb2Te4", "space_group": "R-3m", "property": "electron–phonon coupling and superconductivity", "method": {"name": "Harmonic phonons and their coupling to the electrons by linear response in PBEsol, with spin–orbit coupling, and then the isotropic Eliashberg equations, with an assumed μ* of 0.13, the conventional value (arXiv:cond-mat/9604124), which we take at the phonons' root mean square energy", "program": "dft", "known_error": "In our tests on 11 heavy superconductors it gave 0.4 to 3.4 times the measured transition temperatures, and typically 0.8 times."}, "notes": ["The mesh of phonons stands for a supercell 17 Å wide. The electrons' smearing of 0.4 eV, with which the phonons were calculated, can hide a weak charge-density wave. For the sums over the Fermi surface, the phonons and their coupling were interpolated onto a much denser mesh.", "Our own script gets the gap at 0 K, which is Δ and not 2Δ, from the isotropic transition by Mitrović's fit, the coherence length from that gap, and the penetration depth from λ and the plasma energy, as means over directions for a crystal without defects.", "It's in PBEsol since we don't run r²SCAN's linear response with spin–orbit coupling."], "caution": "Some of these results are doubtful; see the notes after them.", "structure": {"cell": {"a": 4.291, "c": 41.81}, "sites": [["In", "3a", 0, 0, 0], ["Sb", "6c", 0, 0, 0.4243], ["Te", "6c", 0, 0, 0.1317], ["Te", "6c", 0, 0, 0.2898]], "relaxed_in": "r²SCAN+rVV10", "starting_structure": "a calculated one from the Alexandria database"}, "values": {"electron_phonon_coupling_lambda": 0.95, "lambda_by_the_element_that_moves": {"In": 0.13, "Sb": 0.27, "Te": 0.55}, "three_lowest_branches_share_of_lambda_percent": 20, "most_strongly_coupled_share_of_the_zone_that_gives_half_of_lambda_percent": 46, "superconducting_temperature_K": 5.3, "superconducting_temperature_at_other_mu_star_K": {"0.10": 6.4, "0.16": 4.2}, "superconducting_temperature_anisotropic_K": 5.5, "superconducting_temperature_by_mcmillans_formula_K": 5.4, "superconducting_temperature_by_allen_and_dynes_formula_K": 5.6, "superconducting_gap_meV": 0.87, "gap_spread_percent": 19, "london_penetration_depth_nm": 70, "coherence_length_nm": 70, "sommerfeld_coefficient_with_phonon_enhancement_mJ_per_K2_per_mol_of_formula_units": 18, "states_of_both_spins_at_fermi_level_per_eV_per_atom": 0.57, "plasma_energy_eV": 3.9, "root_mean_square_fermi_speed_1e6_m_per_s": 0.57, "coupling_weighted_logarithmic_mean_phonon_energy_meV": 8.5, "coupling_weighted_root_mean_square_phonon_energy_meV": 9.8, "lambda_times_mean_square_phonon_energy_meV2": 91, "phonon_energy_below_which_half_of_lambda_lies_meV": 9.7, "highest_phonon_energy_meV": 19}, "ground_state": {"method": "r²SCAN+rVV10", "program": "dft", "energy_above_hull_meV_per_atom": 37, "magnetic_order": "none"}, "notes_on_the_results": {"notes": ["The values aren't for the structure given, but for the one to which it relaxes again in PBEsol without dispersion forces or spin–orbit coupling, where its volume is 3.6% smaller, its cell's proportions change by 5% and its atoms move by up to 0.18 Å.", "The density of states is averaged over much less than 0.1 eV, and a mean over that range differs from it.", "The anisotropic transition temperature is from equations that let the gap vary over the Fermi surface, and follow the density of states away from the Fermi level. At a quarter of that temperature, the middle 90% of the states at the Fermi level have gaps of 0.82 to 1.00 meV, a spread of 19% of their mean.", "With an eighth of the points on the mesh for the Fermi surface, λ comes out 2% higher, and the transition 0.2 K higher. The full mesh's density of states is within 3% of the converged one. The phonons' own mesh wasn't refined. At q = (0, 0, 1.5) and q = (0.5, 0, 0.5) in the reciprocal axes of the cell that is given, where a distortion would double the primitive cell, the phonons are merely interpolated, so an instability there could be missed.", "The Fermi level lies on a narrow peak, where the density of states is 37% above its mean over about 0.2 eV either way. The smeared phonons don't feel that peak, and scattering would wash it out, so λ may be too high."]}, "run_times": {"this_property": ["PBEsol single point (7 atoms, 49 k-points): 5 s on 4 vCPUs (Intel Xeon).", "PBEsol relaxation (7 atoms, 196 k-points, 10 steps): 21 s on 4 vCPUs (Intel Xeon).", "PBEsol relaxation (7 atoms, 432 k-points, 5 steps): 11 s on 16 vCPUs (Intel Xeon).", "PBEsol+SOC DFPT electron–phonon coupling with its ground state, Boltzmann resistivity and Eliashberg equations (7 atoms, 128 k-points, 16-point q-mesh, 3,456-point fine k- and q-mesh): 17 min on 60 vCPUs (AMD EPYC).", "Together these used 17 vCPU-hours."]}}